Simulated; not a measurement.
{"formula": "Sr2N", "space_group": "R-3m", "property": "surface energy and work function", "of": {"face": "(0 1 -1 11)", "termination": "Sr, with Sr at 1.65 Å, N at 1.73 Å and Sr at 3.29 Å beneath it as cut"}, "method": {"name": "r²SCAN+rVV10 on a slab", "program": "dft", "known_error": "In our r²SCAN tests, work functions were 0.2 eV too low on average and up to 0.7 (37 faces of 16 crystals), and five elements' mean surface energies within 21% of measurement; compounds' are untested."}, "notes": ["The surface stress is rough: in our test on one face of a metal, it went from 0.8 to 1.9 N/m with the mesh and the thickness.", "Layers, chains or molecules can stay where the learned potential left them, with forces under the limit, so the outer atoms' moves are unsure.", "The cut isn't flat, but goes round some atoms.", "The cut breaks 3.7 Sr–N (2.59 Å) bonds per nm², for the two new faces together.", "The slab is bare and stoichiometric. A learned potential (PET-OMat) chose its cut and starting positions, from which r²SCAN+rVV10 relaxed it. A reconstruction may have been missed, and no other thickness was tried."], "caution": "Some of these results are doubtful; see the notes after them.", "structure": {"cell": {"a": 3.818, "c": 20.894}, "sites": [["Sr", "6c", 0, 0, 0.2681], ["N", "3a", 0, 0, 0]], "relaxed_in": "r²SCAN+rVV10", "starting_structure": "a calculated one from the Materials Project", "slab": {"atoms": 30, "thickness_A": 16.5, "surface_cell": {"a": 3.82, "b": 14.11, "gamma": 82.2}}}, "values": {"surface_energy_J_per_m2": 0.65, "work_function_eV": 2.65, "tensile_surface_stress_averaged_over_directions_N_per_m": 0.6, "outer_atoms_move_out_from_slab_middle_A": {"Sr": -1.48}}, "ground_state": {"method": "r²SCAN+rVV10", "program": "dft", "energy_above_hull_meV_per_atom": 0, "magnetic_order": "none"}, "notes_on_the_results": {"notes": ["Relaxing moves Sr atoms by up to 2.0 Å, so the values are of a face that has rearranged, and may no longer end as it was cut."]}, "run_times": {"this_property": ["The learned potential PET-OMat, first guess at the structure, which DFT may not use (3 atoms): 9 s on 4 vCPUs (AMD EPYC).", "The learned potential PET-OMat, screening and relaxations of candidate slabs, 3 runs (at most 112 atoms): from 37 s (1 face) to 75 s (13 faces) on 16 vCPUs, summing to 3.0 min.", "r²SCAN+rVV10 relaxation in a fixed cell (6 atoms, 100 k-points, cell with vacuum, 5 steps): 12 s on 4 vCPUs (AMD EPYC).", "r²SCAN+rVV10 relaxation in a fixed cell, 2 runs (30 k-points, cell with vacuum): 27 s (27 atoms, 6 steps) and 2.0 min (30 atoms, 13 steps) on 16 vCPUs (AMD EPYC).", "r²SCAN+rVV10 single point, 3 runs: from 13 s (6 atoms, 225 k-points, cell with vacuum) to 37 s (3 atoms, 2,400 k-points) on 4 vCPUs (AMD EPYC), summing to 75 s.", "r²SCAN+rVV10 single point, 3 runs: from 23 s (3 atoms, 2,775 k-points) to 54 s (30 atoms, 60 k-points, cell with vacuum) on 16 vCPUs (AMD EPYC), summing to 1.7 min.", "Together these used 2.0 vCPU-hours.", "These runs were for 3 cuts of its faces together."]}}